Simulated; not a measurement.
{"formula": "K2CeMgSe4", "space_group": "P2/m", "property": "refractive index and optical absorption", "method": {"name": "r²SCAN+rVV10 by independent particles, moved to HSE06's gap, without excitons, local fields, phonons or spin–orbit coupling", "program": "dft", "known_error": "In our tests on 54 crystals with direct gaps over 1.2 eV, it missed the refractive index measured below the gap by 3% on average, while Abbe numbers were about a quarter too high, and absorption near the edge was often only half the measured."}, "notes": ["The onsets share the error of HSE06's gap. In our three tests on gaps that end in an empty f level, HSE06 without spin–orbit coupling lay 0 to 1.1 eV above the measured optical gap.", "The remaining notes are on the crystal's structure and ground state.", "r²SCAN leaves the 4f electron of trivalent Ce at the Fermi level, which can make an insulator a metal. A partly filled 4f shell has several states in r²SCAN, and a calculation can end in one that is up to 0.1 eV per atom above the lowest."], "caution": "Some of these results are doubtful; see the notes after them.", "structure": {"cell": {"a": 7.049, "b": 4.2, "c": 7.919, "beta": 107.94}, "sites": [["K", "1a", 0, 0, 0], ["K", "1e", 0.5, 0.5, 0], ["Ce", "1f", 0, 0.5, 0.5], ["Mg", "1g", 0.5, 0, 0.5], ["Se", "2m", 0.2399, 0, 0.7073], ["Se", "2n", 0.2704, 0.5, 0.3015]], "relaxed_in": "r²SCAN+rVV10", "starting_structure": "a calculated one from the Alexandria database"}, "values": {"refractive_index_at_long_wavelengths": 2.34, "electronic_permittivity": 5.48, "refractive_index_at_589_nm": 2.66, "refractive_index_at_589_nm_by_polarisation": {"nearly perpendicular to the ab plane": 2.37, "along b": 2.74, "at 9° from a": 2.85}, "birefringence_at_long_wavelengths": 0.255, "birefringence_at_589_nm": 0.476, "abbe_number": null, "onset_of_direct_absorption_at_1_per_μm_eV": 2.29, "onset_above_band_gap_eV": 0.42, "onset_of_direct_absorption_at_10_per_μm_eV": 2.42, "direct_absorption_at_589_nm_per_μm": 0, "efficiency_of_an_ideal_solar_cell_0.5_μm_thick_by_direct_absorption_percent": 14.0}, "ground_state": {"method": "r²SCAN+rVV10", "program": "dft", "energy_above_hull_meV_per_atom": 22, "magnetic_order": "none"}, "notes_on_the_results": {"notes": ["Every transition is moved up by 1.06 eV, which makes the least direct gap 2.12 eV, as in HSE06. The band gap in HSE06 is 1.87 eV, and without phonons nothing is absorbed between the two.", "The transition across r²SCAN+rVV10's least direct gap, at Γ, is forbidden or nearly so: its Kane energy 2|p|²/m is under 0.01 eV. The first transition at that point whose mean Kane energy is 1 eV or more lies 2.44 eV higher.", "Some polarisation reaches 1 per μm at 2.26 eV, and at 2.38 eV all of them do, a spread of 0.12 eV. The first polarisation lies nearly perpendicular to the bc plane and the last nearly perpendicular to the ab plane, 71° apart.", "Up to 9 eV, the mean ε₂, smoothed by 0.1 eV, has peaks of 4.9 at 2.9 eV, 3.5 at 3.9 eV, 5.3 at 5.0 eV and 7.1 at 7.9 eV.", "The mean index rises by 0.2928 from 656 to 486 nm, for an Abbe number of 5.7, which doesn't count, since the crystal absorbs at or near those wavelengths.", "Sunlight (AM1.5G) offers 17.8 mA/cm² above the band gap of 1.87 eV, of which a film 500 nm thick on a mirror, with no reflection at its front, absorbs 9.8 by direct transitions. With only the radiative loss of a perfect absorber with that gap, a film's efficiency would be 14.0%. That is as uncertain as the absorption near the edge.", "The shift exceeds the gap that it corrects, so the strength of the absorption near the edge is uncertain. r²SCAN+rVV10 misplaces the f levels of Ce, so the transitions from or to them are unreliable.", "Spin–orbit coupling, which is left out, narrows the least direct gap by 0.13 eV, and may move the onsets by as much. The absorption at 589 nm could then be much stronger.", "The remaining notes are on the crystal's structure and ground state.", "At its size, the gap in r²SCAN+rVV10 is typically 20 to 40% too narrow, by our tests, and can be under half the real one.", "Its Ce comes out tetravalent, with no moment, which is doubtful in a compound without N, O, F or Cl: in our tests Ce was trivalent in all 30 such compounds that had a gap and a measured structure, though most of their formulas ask for that. So the real crystal, if it exists, may have moments on Ce, and then a narrower gap or none, whatever the method's usual error."]}, "run_times": {"this_property": ["HSE06 single point with band energies (8 atoms, 72 k-points, bands at 5 k-points): 94 s on 16 vCPUs (AMD EPYC).", "r²SCAN+rVV10 single point with independent-particle optics (8 atoms, 80 k-points, 105 bands, k·p interpolation between the k-points): 88 s on 4 vCPUs (Intel Xeon).", "r²SCAN+rVV10 single point with independent-particle optics (8 atoms, 80 k-points, 1 k-point for the optics, 25 empty bands): 72 s on 4 vCPUs (Intel Xeon).", "Together these used 36 vCPU-minutes."]}}